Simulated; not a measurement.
{"formula": "Ca2BiVO6", "space_group": "Cmc2_1", "property": "point defect", "of": {"defect": "Pb on Bi's site"}, "method": {"name": "r²SCAN supercell at one k-point, searched from several starting structures in PBEsol, relaxed in VASP, given its energies by single points in our DFT code, corrected for its size, and set against HSE06's band edges", "program": "VASP 6.6.1 for the supercells' structures, with our DFT code for their energies, our DFT code for the band edges and the permittivity, and pydefect 0.10.1 for the correction", "known_error": "Twenty-four acceptors' levels were 0.26 eV from measured ones on average, and mostly too deep, and localised holes were up to 0.8 eV too deep; formation energies were 0.5 eV off for Schottky and Frenkel pairs, nearly all in halides, and a like calculation of neutral oxygen vacancies was 0.8 eV off. All those tests but the oxygen vacancies' had VASP's energies for the supercells, and not our DFT code's. The cells weren't relaxed again in our DFT code, which would usually change the energies only slightly."}, "notes": ["Charges from +1 to −1 were calculated, in a supercell of 80 atoms whose images lie 10.5 Å apart. There, at one mean-value k-point, away from Γ, VASP relaxed nine defect structures with PBEsol, and then, with r²SCAN, the best at each charge that the defect held. A relaxation stops, often at its first step in the second functional, once it is predicted to gain under 4 meV more in the first or 8 meV in the second, and that gain is counted. One that runs out of steps may have up to 50 meV left. The size correction (after Kumagai and Oba) uses a static permittivity of 9.9 to 15.7 by axis.", "Spin–orbit coupling is left out, and could move a level in the 6p shell of Pb by half an eV or more, though hardly one in its 6s shell.", "Only the nearest neighbours are listed, so longer bonds may be left out. In such a compound of Bi and V, HSE06's gap may be too wide as well as too narrow, and the levels' depths err with it. The edges' error also passes into the formation energies of charged states, and of those with a shallow or localised carrier."], "caution": "Some of these results are doubtful; see the notes after them.", "structure": {"cell": {"a": 8.877, "b": 11.937, "c": 5.545}, "sites": [["Ca", "8b", 0.1965, 0.1064, 0], ["Bi", "4a", 0, 0.4099, 0.0139], ["V", "4a", 0, 0.1836, 0.4523], ["O", "4a", 0, 0.0534, 0.3216], ["O", "4a", 0, 0.1825, 0.7621], ["O", "8b", 0.1525, 0.496, 0.7532], ["O", "8b", 0.1559, 0.2475, 0.3343]], "relaxed_in": "r²SCAN", "starting_structure": "a calculated one from the Materials Project"}, "values": {"host_band_gap_eV": 4.2, "stable_charges": [1, 0, -1], "transition_levels": [{"charges": "+1/0", "above_valence_band_eV": null, "below_conduction_band_eV": null}, {"charges": "0/-1", "above_valence_band_eV": 1.47, "below_conduction_band_eV": 2.74, "kind": "hole localised at the defect"}], "formation_energy_with_fermi_level_at_valence_band_top_eV": {"+1": -0.12, "0": 0.5, "-1": 1.97}, "formation_energy_with_fermi_level_in_mid_gap_eV": -0.13, "growth_for_these_energies": {"favours_the_defect": "most", "chemical_potentials_from_elements_at_0_K_eV": {"Pb": -1.4, "Bi": -2.08}, "in_equilibrium_with": ["O₂ gas at 1000 K and 1 bar", "solid Ca₁₀V₆O₂₅ from the Materials Project", "solid PbO from the Materials Project", "solid Ca₂PbO₄ from the Materials Project"]}, "unpaired_electrons": {"+1": 0, "0": 1, "-1": 0}}, "ground_state": {"method": "r²SCAN", "program": "our DFT code", "energy_above_hull_meV_per_atom": 0, "magnetic_order": "none"}, "notes_on_the_results": {"notes": ["Aligned by the mean electrostatic potential, HSE06's valence-band top lies 0.43 eV below r²SCAN's, and its conduction-band bottom 0.55 eV above r²SCAN's, whose gap is 3.22 eV with the supercell's settings. These values leave out spin–orbit coupling, which hardly changes the ground state's gap. Unless it is said below, a deep level stays put while those edges move, so its depth changes by that edge's shift.", "The formation energies and levels are from single points in our DFT code with r²SCAN, at the same k-point, on the structures that VASP relaxed: the perfect cell's and the defect's at charges of +1, 0 and −1, and also as the trapped hole distorts it. The elements' energies are our DFT code's too, as the chemical potentials are. The structures, the spins, the orbitals that decide which states count and the relaxation that follows a capture are VASP's. So are r²SCAN's own gap and band edges above, and the energy by which the perfect crystal traps a carrier, which therefore compares only roughly with the energies here.", "The level (+1/0) isn't settled, since if the localised hole comes out too deep, it comes out too near the valence band. The crossing (+1/−1) doesn't depend on that, and lies 1.04 eV above the valence-band top. At the level (0/−1) the hole is localised on a single Pb (one with 4 O neighbours). Its energy is taken from the orbital that it empties, in the distorted cell with that orbital filled, since r²SCAN would spread it out, and moves with the valence-band top from r²SCAN to HSE06. In our tests holes that spread this far over their neighbours came out 0.2 to 0.3 eV too deep in a cell of the usual size.", "At a charge of −1, it has 4 O at 2.37 Å, where Bi had 4 O at 2.20 to 2.23 Å. At a charge of +1, it has 5 O at 2.13 to 2.30 Å, where Bi had 4 O at 2.20 to 2.23 Å. At a charge of 0 the defect has the localised hole. 34% of its orbital is on one Pb, with 46% in all on four O nearby. The Pb's 4 bonds to O, of 2.37 Å, shorten by 0.13 Å. The Pb moves 0.20 Å relative to those neighbours.", "The following capture's numbers are only for information, and aren't settled, since the carrier is loosely trapped, and in GaN such a one's emission came out 0.8 eV too low. At a charge of 0 the defect can capture an electron from the conduction-band bottom, which frees 2.74 eV. The atoms then move, by 2.7 amu^½ Å in mass-weighted distance, and give 0.81 eV to phonons, so the emission peaks at 1.93 eV. Of that relaxation, 0.30 eV is the correction for the cell's size, mostly for the ions' polarisation beyond it. The motion and its forces are only those within the cell. By the forces that set off that motion, the phonons' mean energy is 56 meV, and so the Huang–Rhys factor is 14. That makes the band 0.50 eV wide at half its height in the cold, and 0.56 eV at 300 K. The two states' parabolas cross 1.2 eV up, which is the classical barrier to capture without light. Any error in HSE06's gap passes into these energies.", "By this method a hole also traps itself in the perfect crystal, by 0.37 eV, so no more than the rest of its depth binds it to the defect.", "These numbers aren't settled, and are only for information. Counted from the valence-band top, the runs put the level (+1/0) at 0.61 eV.", "O₂ is taken as no richer than at 1000 K and 1 bar, and all else is at 0 K. With the Fermi level less than 0.12 eV above the valence-band top, or less than 2.24 eV below the conduction-band bottom, its energy is below zero, so it would form until it had pushed the Fermi level back.", "The remaining notes are on the crystal's structure and ground state.", "Without spin–orbit coupling, a wide gap in r²SCAN of an oxide of Bi is typically within about 10% of the measured edge of absorption."]}, "run_times": {"this_property": ["Our DFT code, r²SCAN single point, 6 runs: from 10 s (20 atoms, 36 k-points) to 1.9 min (80 atoms, 1 k-point, spin-polarised) on 4 vCPUs, summing to 6.2 min.", "Our DFT code, HSE06 single point with band energies (20 atoms, 36 k-points, bands at 4 k-points): 1.8 min on 16 vCPUs (AMD EPYC).", "Our DFT code, r²SCAN single point with band energies, 2 runs (20 atoms, 64 k-points): 21 s (bands at 4 k-points) and 58 s (bands at 14 k-points) on 4 vCPUs (Intel Xeon).", "Our DFT code, r²SCAN DFPT Γ-point phonons, permittivity and Born charges with their ground state (20 atoms, 36 k-points, further k-points of its own for the field's response): 6 s on one H100 GPU.", "pydefect, finite-size charge corrections, 16 runs: 2 to 4 s each on 4 vCPUs, summing to 46 s.", "Its runs, timed or not, include those on the perfect crystal, and any on an element, but not those behind its hull of competing phases."]}}